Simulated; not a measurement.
{"formula": "V3PtC", "space_group": "Pm-3m", "property": "magnetic moments under pressure", "method": {"name": "r²SCAN, from cells of slightly less and more volume with the shape and atoms relaxed, at 0 K", "program": "dft", "known_error": "In our tests of r²SCAN on three strongly magnetic metals, the net moment's fall with pressure was within 12% of the measured one in two of them, but three times too small in YFe₂, and in 29 crystals whose d ln m/d ln V was 1 or more, another meta-GGA found no magnetic order in half, and typically differed by a factor of two in the rest."}, "notes": ["The values leave out spin–orbit coupling.", "The remaining notes are on the crystal's structure and ground state.", "r²SCAN can give a metal moments that are too large, or that the real one lacks, and can choose the wrong order."], "caution": "The crystal's structure or ground state is in some doubt; see the notes after the results.", "structure": {"cell": {"a": 3.963}, "sites": [["V", "3c", 0, 0.5, 0.5], ["Pt", "1a", 0, 0, 0], ["C", "1b", 0.5, 0.5, 0.5]], "relaxed_in": "r²SCAN", "starting_structure": "a calculated one from the Alexandria database"}, "values": {"log_moment_slope_with_log_volume": 2.7, "hydrostatic_bulk_modulus_GPa": 225}, "ground_state": {"method": "r²SCAN", "program": "dft", "energy_above_hull_meV_per_atom": 70, "magnetic_order": "antiferromagnetic"}, "notes_on_the_results": {"notes": ["With 2% less and more volume (steps of 0.02 in ln V), and the shape and atoms relaxed, in the same magnetic order, the pressure changes by +4.72 and −4.29 GPa, which is a bulk modulus of 225 GPa.", "The integral of the spin density's size, which is 0.59 μB per atom, changes by −5.29% when squeezed and by +5.50% when stretched, so d ln m/d ln V is 2.70.", "The remaining notes are on the crystal's structure and ground state.", "In its magnetic order, a distortion shifts atoms by up to 0.02 Å, which is averaged out in the structure that is given."]}, "run_times": {"this_property": ["r²SCAN relaxation in a fixed cell, 5 runs (10 atoms, 810 k-points, spin-polarised): from 9 s (1 step) to 15 s (4 steps) on 16 vCPUs (AMD EPYC), summing to 60 s."]}}